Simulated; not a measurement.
{"material": "amorphous Ga₀.₆Y₀.₄O₀.₉₁N₀.₃₉ on InGaAs₂", "family": "amorphous insulators on silicon, germanium and other cubic channels", "design": {"channel": "InGaAs2", "host": "Ga", "guest": "Y", "share": 0.4, "nitrogen": 0.3}, "what": "one periodic stack of amorphous Ga₀.₆Y₀.₄O₀.₉₁N₀.₃₉ and InGaAs₂(001), with two interfaces", "formula": "Ga66In24Y28As40N30O72", "method": "A stack is periodic, with two abrupt interfaces on InGaAs₂(001), and has no native oxide, interlayer, hydrogen or fixed charge. Both of the channel's faces end in Ga and In. The insulator has just enough extra anions to take the electrons of the faces' cut bonds. The channel is an unstrained, ordered cell of eight atoms, and not a random alloy. The insulator was melted and quenched between the faces by the learned potential PET-MAD, with every mass set to 25 u, under restraints that keep the channel whole, its back bonds free of anions, the anions apart and the film unpolarised. Then r²SCAN relaxed it for up to about eight steps at one k-point, with the channel's inner planes held, and lined up the two sides by the potentials at their atoms. The insulator's edges are medians over 6 cells of the glass alone, which PET-MAD quenched and r²SCAN relaxed. They are from PBE0 with 1/ε∞ of exact exchange, in one snapshot of PET-MAD's zero-point and 300 K vibrations. The channel's edges are HSE06's at r²SCAN's lattice, with the valence edge raised as spin–orbit coupling raises r²SCAN's. The code is our DFT code, but for the channel's lattice and spin–orbit shift and the glass's ε∞, which are VASP's.", "check_against_measurements": {"summary": "This method failed its check, against internal photoemission from one group on 12 channels and photoemission from seven groups on silicon. Between channels, a change in the insulator's conduction edge over the channel's valence edge was 0.68 eV off (root mean square), where 0.5 was allowed and predicting no change gives 0.70. A change of insulator was 0.69 eV off for electrons, against 0.64, and 0.87 for holes, against 0.92. Without silica, both were about twice as far off as predicting no change. Against internal photoemission, the conduction edges of insulators other than silica lay 0.5 eV too low on silicon, on average, and 0.5 eV too high on germanium. Barriers for holes were 0.7 eV too high on average, and Al₂O₃'s and HfO₂'s on silicon 0.9 to 2.3 eV too high. Nine of the alloy channels weren't compared, SiGe among them. The channel's gap, which the barrier for electrons subtracts, is unchecked, as are the density, the permittivity and the bonds.", "properties": {}}, "caveats": ["The potential feels no long-range field, and it sets where the ions near the interface end up, and so the interface's dipole. Melting eight pairs again in r²SCAN moved their mean barriers by up to 0.7 eV, and the standard errors leave that out.", "A stack has a gap if r²SCAN gives it over 0.3 eV at its one k-point. The others are averaged in, and the mean is unsound if they are the majority.", "By our own rule, a cell is partly crystallised if its cations' strongest Bragg peak is over half a perfect crystal's. Glassy ones have 0.15 to 0.4 of it, and some lie between.", "The hybrid's gaps of these glasses can miss those of real films by about 2 eV either way. Silica's is 9.9 eV against a measured 8.9 (Afanas'ev and Stesmans, 2000)."], "this_stack": {"electron_barrier_ev": 1.455, "hole_barrier_ev": 1.842, "r2scan_gap_at_one_k_point_ev": 1.358}, "mean_of_all_stacks": {"electron_barrier_ev": 1.586, "hole_barrier_ev": 1.712, "percent_with_a_gap": 90.0}, "partly_crystallised": false, "strongest_bragg_peak_of_the_cations": 0.134, "mean_atom_of_the_channel_faces": {"bonds_to_insulator_anions": 2.062, "bonds_to_insulator_cations": 0.188, "bonds_along_the_face": 0.0, "share_with_under_four_bonds": 0.188}, "largest_force_left_ev_angstrom": 0.035, "quench_ps": 14.7, "structure_from_learned_potential": {"lattice_angstrom": [[11.782, 0.0, 0.0], [0.0, 11.782, 0.0], [0.0, 0.0, 33.78]], "sites_fractional": [["Ga", 0.0263, 0.0284, 0.437], ["In", 0.2678, 0.2495, 0.4347], ["Ga", 0.9995, 0.4504, 0.4275], ["In", 0.2884, 0.773, 0.4431], ["Ga", 0.5019, 0.9866, 0.4392], ["In", 0.7705, 0.2729, 0.4169], ["Ga", 0.5415, 0.5342, 0.4608], ["In", 0.7514, 0.7403, 0.4372], ["As", 0.1316, 0.3604, 0.3855], ["As", 0.3998, 0.1218, 0.3926], ["As", 0.1222, 0.8728, 0.3974], ["As", 0.4058, 0.6282, 0.4005], ["As", 0.5993, 0.3917, 0.3995], ["As", 0.8962, 0.1214, 0.3864], ["As", 0.6195, 0.868, 0.3934], ["As", 0.897, 0.6196, 0.3953], ["Ga", 0.003, 0.2512, 0.3442], ["In", 0.2507, 0.0001, 0.3508], ["Ga", 0.007, 0.7536, 0.3505], ["In", 0.2632, 0.513, 0.3512], ["Ga", 0.5014, 0.2537, 0.3494], ["In", 0.7476, 0.9965, 0.3481], ["Ga", 0.5008, 0.7477, 0.3498], ["In", 0.7485, 0.5043, 0.351], ["As", 0.1151, 0.125, 0.3052], ["As", 0.385, 0.375, 0.3052], ["As", 0.1151, 0.625, 0.3052], ["As", 0.385, 0.875, 0.3052], ["As", 0.6151, 0.125, 0.3052], ["As", 0.885, 0.375, 0.3052], ["As", 0.6151, 0.625, 0.3052], ["As", 0.885, 0.875, 0.3052], ["Ga", 0.0, 0.0, 0.2616], ["In", 0.25, 0.25, 0.2616], ["Ga", 0.0, 0.5, 0.2616], ["In", 0.25, 0.75, 0.2616], ["Ga", 0.5, 0.0, 0.2616], ["In", 0.75, 0.25, 0.2616], ["Ga", 0.5, 0.5, 0.2616], ["In", 0.75, 0.75, 0.2616], ["As", 0.1151, 0.375, 0.218], ["As", 0.385, 0.125, 0.218], ["As", 0.1151, 0.875, 0.218], ["As", 0.385, 0.625, 0.218], ["As", 0.6151, 0.375, 0.218], ["As", 0.885, 0.125, 0.218], ["As", 0.6151, 0.875, 0.218], ["As", 0.885, 0.625, 0.218], ["Ga", 0.0, 0.25, 0.1744], ["In", 0.25, 0.0, 0.1744], ["Ga", 0.0, 0.75, 0.1744], ["In", 0.25, 0.5, 0.1744], ["Ga", 0.5, 0.25, 0.1744], ["In", 0.75, 0.0, 0.1744], ["Ga", 0.5, 0.75, 0.1744], ["In", 0.75, 0.5, 0.1744], ["As", 0.1151, 0.125, 0.1308], ["As", 0.385, 0.375, 0.1308], ["As", 0.1151, 0.625, 0.1308], ["As", 0.385, 0.875, 0.1308], ["As", 0.6151, 0.125, 0.1308], ["As", 0.885, 0.375, 0.1308], ["As", 0.6151, 0.625, 0.1308], ["As", 0.885, 0.875, 0.1308], ["Ga", 0.9974, 0.0043, 0.0878], ["In", 0.2478, 0.2509, 0.0837], ["Ga", 0.0067, 0.497, 0.0839], ["In", 0.2633, 0.7324, 0.0887], ["Ga", 0.5062, 0.9966, 0.0875], ["In", 0.7541, 0.2472, 0.0848], ["Ga", 0.5056, 0.4934, 0.0865], ["In", 0.755, 0.7468, 0.0867], ["As", 0.1253, 0.3803, 0.0346], ["As", 0.3909, 0.1178, 0.0428], ["As", 0.1219, 0.8676, 0.051], ["As", 0.3944, 0.612, 0.0407], ["As", 0.6208, 0.3737, 0.0403], ["As", 0.8892, 0.1226, 0.0374], ["As", 0.6301, 0.8824, 0.0438], ["As", 0.8755, 0.6112, 0.0395], ["Ga", 0.9825, 0.2701, 0.992], ["In", 0.2864, 0.9484, 0.0089], ["Ga", 0.9944, 0.7555, 0.0115], ["In", 0.3114, 0.4587, 0.9889], ["Ga", 0.5076, 0.2409, 0.9971], ["In", 0.7333, 0.0234, 0.9903], ["Ga", 0.5185, 0.7459, 0.0033], ["In", 0.7318, 0.4998, 0.9856], ["O", 0.5589, 0.5669, 0.686], ["N", 0.3831, 0.9189, 0.4702], ["Y", 0.178, 0.2985, 0.6862], ["Ga", 0.1861, 0.0528, 0.8324], ["N", 0.0839, 0.4209, 0.6313], ["N", 0.604, 0.6545, 0.9654], ["Ga", 0.2089, 0.594, 0.8081], ["O", 0.4899, 0.9871, 0.5537], ["O", 0.6069, 0.1441, 0.9663], ["Ga", 0.21, 0.8531, 0.7594], ["O", 0.6984, 0.0377, 0.6191], ["O", 0.2022, 0.959, 0.9548], ["N", 0.2722, 0.5154, 0.8495], ["O", 0.6942, 0.7667, 0.8793], ["O", 0.1453, 0.9314, 0.8001], ["O", 0.7311, 0.7438, 0.565], ["O", 0.3743, 0.1111, 0.9248], ["Ga", 0.2009, 0.4666, 0.5961], ["O", 0.1035, 0.1036, 0.5404], ["O", 0.7285, 0.9154, 0.7452], ["Ga", 0.3596, 0.4002, 0.744], ["Ga", 0.7586, 0.0008, 0.4844], ["Ga", 0.8015, 0.0917, 0.5809], ["N", 0.3557, 0.4619, 0.6104], ["N", 0.272, 0.84, 0.5528], ["Ga", 0.6496, 0.7317, 0.5156], ["O", 0.9837, 0.8155, 0.9629], ["N", 0.8717, 0.3671, 0.9651], ["Y", 0.6679, 0.5358, 0.7648], ["N", 0.0872, 0.4734, 0.9185], ["O", 0.4377, 0.2894, 0.861], ["N", 0.9094, 0.9488, 0.5728], ["Ga", 0.6145, 0.7154, 0.6918], ["O", 0.7265, 0.4175, 0.7171], ["Y", 0.241, 0.2968, 0.8318], ["Ga", 0.9515, 0.8555, 0.6237], ["Y", 0.8931, 0.7691, 0.7216], ["N", 0.8515, 0.6291, 0.9231], ["O", 0.6149, 0.062, 0.4691], ["O", 0.2359, 0.2619, 0.8972], ["Ga", 0.9779, 0.732, 0.91], ["Ga", 0.2144, 0.1024, 0.923], ["N", 0.9132, 0.0904, 0.7422], ["Y", 0.8621, 0.5203, 0.5009], ["O", 0.5329, 0.0231, 0.7023], ["Y", 0.8605, 0.2792, 0.711], ["O", 0.98, 0.6129, 0.6977], ["Y", 0.2408, 0.8011, 0.6187], ["Ga", 0.8603, 0.8162, 0.5391], ["O", 0.148, 0.1219, 0.4529], ["O", 0.5068, 0.7536, 0.5364], ["N", 0.4674, 0.1913, 0.6396], ["Ga", 0.0013, 0.632, 0.5748], ["O", 0.6715, 0.2207, 0.5799], ["Ga", 0.4059, 0.8759, 0.5239], ["O", 0.2163, 0.3644, 0.7719], ["Y", 0.3896, 0.5786, 0.6594], ["N", 0.4224, 0.3355, 0.963], ["N", 0.9157, 0.05, 0.4785], ["O", 0.6468, 0.4243, 0.8227], ["O", 0.4213, 0.8579, 0.9822], ["O", 0.887, 0.3606, 0.4534], ["O", 0.605, 0.3643, 0.6323], ["Y", 0.2465, 0.0529, 0.5009], ["O", 0.155, 0.7217, 0.9103], ["O", 0.7524, 0.1037, 0.5273], ["O", 0.7034, 0.1811, 0.8701], ["O", 0.3874, 0.8482, 0.8963], ["Y", 0.9845, 0.8798, 0.8314], ["O", 0.9304, 0.7724, 0.7823], ["O", 0.8354, 0.3963, 0.8821], ["Ga", 0.5145, 0.5539, 0.931], ["O", 0.2414, 0.4491, 0.5399], ["O", 0.8606, 0.3989, 0.6493], ["O", 0.4589, 0.4964, 0.5055], ["O", 0.111, 0.9126, 0.4934], ["O", 0.5345, 0.5969, 0.8768], ["Ga", 0.9664, 0.5294, 0.6525], ["O", 0.7296, 0.6793, 0.7271], ["Ga", 0.1121, 0.3222, 0.9242], ["Ga", 0.055, 0.408, 0.7663], ["O", 0.929, 0.3116, 0.7791], ["Y", 0.4675, 0.4677, 0.8376], ["Y", 0.3631, 0.6211, 0.5511], ["O", 0.6885, 0.1581, 0.7891], ["O", 0.5626, 0.7058, 0.7947], ["O", 0.2558, 0.6981, 0.6718], ["O", 0.0414, 0.4945, 0.4785], ["Ga", 0.1929, 0.5153, 0.4894], ["Y", 0.7383, 0.2679, 0.9265], ["Y", 0.5448, 0.1119, 0.8299], ["Y", 0.7306, 0.5581, 0.8695], ["N", 0.4933, 0.7828, 0.7233], ["O", 0.5364, 0.937, 0.8034], ["N", 0.2733, 0.7065, 0.7722], ["Ga", 0.4284, 0.6677, 0.7626], ["N", 0.2427, 0.6666, 0.4934], ["Y", 0.7181, 0.9836, 0.6812], ["O", 0.8099, 0.5643, 0.8094], ["Ga", 0.4217, 0.9131, 0.7014], ["Y", 0.7574, 0.9822, 0.8861], ["N", 0.9896, 0.7243, 0.5297], ["N", 0.0711, 0.5585, 0.7818], ["Ga", 0.6715, 0.4666, 0.6684], ["Ga", 0.6282, 0.1894, 0.6308], ["O", 0.2803, 0.3991, 0.467], ["Ga", 0.7166, 0.7381, 0.9341], ["Ga", 0.5129, 0.1814, 0.6987], ["Ga", 0.235, 0.861, 0.9072], ["O", 0.9265, 0.8866, 0.8945], ["Y", 0.1544, 0.6277, 0.7178], ["O", 0.8318, 0.0839, 0.9371], ["O", 0.3849, 0.9309, 0.645], ["Ga", 0.5956, 0.8462, 0.7651], ["O", 0.3258, 0.1214, 0.8083], ["Y", 0.5336, 0.8507, 0.6011], ["N", 0.7575, 0.8417, 0.4933], ["N", 0.392, 0.2421, 0.7286], ["O", 0.7163, 0.5505, 0.6233], ["Y", 0.527, 0.8031, 0.8542], ["Y", 0.0015, 0.9961, 0.9401], ["O", 0.094, 0.9206, 0.6319], ["Ga", 0.7604, 0.6974, 0.6187], ["O", 0.9852, 0.184, 0.6629], ["Y", 0.783, 0.2985, 0.8266], ["O", 0.1638, 0.6258, 0.587], ["N", 0.4556, 0.5065, 0.7696], ["O", 0.4605, 0.2973, 0.5558], ["N", 0.0781, 0.1874, 0.9497], ["O", 0.3486, 0.5508, 0.9344], ["Ga", 0.9483, 0.6321, 0.8072], ["Ga", 0.0196, 0.1638, 0.7761], ["Ga", 0.3477, 0.0891, 0.6383], ["O", 0.2772, 0.4697, 0.7018], ["Ga", 0.2142, 0.568, 0.9], ["N", 0.676, 0.6132, 0.4779], ["O", 0.4154, 0.7097, 0.6098], ["Ga", 0.3927, 0.2679, 0.9143], ["O", 0.6789, 0.185, 0.6848], ["Y", 0.7604, 0.3921, 0.5857], ["Y", 0.897, 0.2335, 0.5128], ["N", 0.0927, 0.1812, 0.8237], ["N", 0.2057, 0.1406, 0.6445], ["O", 0.3665, 0.202, 0.4948], ["O", 0.9972, 0.7005, 0.854], ["O", 0.1488, 0.1503, 0.7351], ["O", 0.0292, 0.3732, 0.7137], ["N", 0.6661, 0.8015, 0.6485], ["Ga", 0.0013, 0.9897, 0.5227], ["Ga", 0.9247, 0.4758, 0.9256], ["N", 0.9255, 0.6927, 0.6212], ["O", 0.3035, 0.9679, 0.7336], ["O", 0.9115, 0.5052, 0.5627], ["N", 0.1596, 0.9927, 0.8834], ["O", 0.6411, 0.4461, 0.9288], ["Ga", 0.1459, 0.7744, 0.5205], ["Ga", 0.9717, 0.3041, 0.6249], ["Y", 0.0703, 0.0908, 0.6029], ["Ga", 0.7909, 0.0407, 0.776], ["Y", 0.492, 0.9715, 0.9357], ["Ga", 0.3674, 0.3587, 0.5147], ["O", 0.8326, 0.9855, 0.8251], ["O", 0.7763, 0.3689, 0.5216], ["O", 0.6863, 0.895, 0.9459], ["O", 0.5711, 0.9856, 0.8775], ["Ga", 0.451, 0.3362, 0.6093], ["O", 0.0942, 0.8349, 0.7218], ["Y", 0.0562, 0.0172, 0.6973], ["N", 0.9122, 0.2205, 0.5815], ["Ga", 0.3, 0.1259, 0.7529], ["Y", 0.5571, 0.1485, 0.5306], ["O", 0.8957, 0.9125, 0.6729]]}, "structure_after_r2scan": {"lattice_angstrom": [[11.782, 0.0, 0.0], [0.0, 11.782, 0.0], [0.0, 0.0, 33.78]], "sites_fractional": [["Ga", 0.0132, 0.0302, 0.4398], ["In", 0.2543, 0.2516, 0.4364], ["Ga", 0.9847, 0.4542, 0.4289], ["In", 0.2738, 0.778, 0.444], ["Ga", 0.4839, 0.9936, 0.4396], ["In", 0.7618, 0.2705, 0.417], ["Ga", 0.5197, 0.5475, 0.4623], ["In", 0.7385, 0.7442, 0.4386], ["As", 0.12, 0.3635, 0.3872], ["As", 0.3894, 0.1281, 0.3928], ["As", 0.112, 0.875, 0.398], ["As", 0.3972, 0.6325, 0.402], ["As", 0.5919, 0.3893, 0.3987], ["As", 0.8918, 0.1224, 0.3865], ["As", 0.6089, 0.8724, 0.3944], ["As", 0.8866, 0.6236, 0.3963], ["Ga", 0.0007, 0.2499, 0.3444], ["In", 0.2469, 0.9983, 0.3516], ["Ga", 0.004, 0.7526, 0.3507], ["In", 0.2587, 0.509, 0.3521], ["Ga", 0.501, 0.2525, 0.3495], ["In", 0.7448, 0.9946, 0.3488], ["Ga", 0.4993, 0.7473, 0.3501], ["In", 0.7447, 0.5013, 0.3515], ["As", 0.1151, 0.125, 0.3052], ["As", 0.385, 0.375, 0.3052], ["As", 0.1151, 0.625, 0.3052], ["As", 0.385, 0.875, 0.3052], ["As", 0.6151, 0.125, 0.3052], ["As", 0.885, 0.375, 0.3052], ["As", 0.6151, 0.625, 0.3052], ["As", 0.885, 0.875, 0.3052], ["Ga", 0.0, 0.0, 0.2616], ["In", 0.25, 0.25, 0.2616], ["Ga", 0.0, 0.5, 0.2616], ["In", 0.25, 0.75, 0.2616], ["Ga", 0.5, 0.0, 0.2616], ["In", 0.75, 0.25, 0.2616], ["Ga", 0.5, 0.5, 0.2616], ["In", 0.75, 0.75, 0.2616], ["As", 0.1151, 0.375, 0.218], ["As", 0.385, 0.125, 0.218], ["As", 0.1151, 0.875, 0.218], ["As", 0.385, 0.625, 0.218], ["As", 0.6151, 0.375, 0.218], ["As", 0.885, 0.125, 0.218], ["As", 0.6151, 0.875, 0.218], ["As", 0.885, 0.625, 0.218], ["Ga", 0.0, 0.25, 0.1744], ["In", 0.25, 0.0, 0.1744], ["Ga", 0.0, 0.75, 0.1744], ["In", 0.25, 0.5, 0.1744], ["Ga", 0.5, 0.25, 0.1744], ["In", 0.75, 0.0, 0.1744], ["Ga", 0.5, 0.75, 0.1744], ["In", 0.75, 0.5, 0.1744], ["As", 0.1151, 0.125, 0.1308], ["As", 0.385, 0.375, 0.1308], ["As", 0.1151, 0.625, 0.1308], ["As", 0.385, 0.875, 0.1308], ["As", 0.6151, 0.125, 0.1308], ["As", 0.885, 0.375, 0.1308], ["As", 0.6151, 0.625, 0.1308], ["As", 0.885, 0.875, 0.1308], ["Ga", 0.9946, 0.0064, 0.0877], ["In", 0.2442, 0.2541, 0.0839], ["Ga", 0.0042, 0.4987, 0.0839], ["In", 0.2596, 0.7354, 0.0889], ["Ga", 0.5032, 0.9991, 0.0875], ["In", 0.751, 0.2499, 0.0846], ["Ga", 0.5029, 0.4957, 0.0864], ["In", 0.7529, 0.7492, 0.0865], ["As", 0.1181, 0.381, 0.0348], ["As", 0.3853, 0.1201, 0.0435], ["As", 0.1145, 0.8673, 0.0516], ["As", 0.3883, 0.6137, 0.0415], ["As", 0.6145, 0.3754, 0.0404], ["As", 0.8834, 0.1232, 0.0376], ["As", 0.625, 0.8841, 0.0441], ["As", 0.8701, 0.6108, 0.0393], ["Ga", 0.9695, 0.2727, 0.9921], ["In", 0.276, 0.9528, 0.01], ["Ga", 0.9845, 0.7588, 0.0113], ["In", 0.3003, 0.4621, 0.9899], ["Ga", 0.4969, 0.2444, 0.9975], ["In", 0.7228, 0.0277, 0.9903], ["Ga", 0.5091, 0.75, 0.0045], ["In", 0.7191, 0.5061, 0.9855], ["O", 0.534, 0.5728, 0.6871], ["N", 0.3648, 0.925, 0.4705], ["Y", 0.1551, 0.3076, 0.6866], ["Ga", 0.1633, 0.0591, 0.834], ["N", 0.0582, 0.4294, 0.6317], ["N", 0.5916, 0.658, 0.9663], ["Ga", 0.1851, 0.6017, 0.8094], ["O", 0.4691, 0.9942, 0.5543], ["O", 0.5965, 0.149, 0.9672], ["Ga", 0.1874, 0.8618, 0.7605], ["O", 0.6738, 0.0443, 0.6196], ["O", 0.1901, 0.9642, 0.9564], ["N", 0.2506, 0.5217, 0.8502], ["O", 0.6769, 0.7697, 0.8802], ["O", 0.1218, 0.9383, 0.8015], ["O", 0.706, 0.7571, 0.5665], ["O", 0.3609, 0.1179, 0.9268], ["Ga", 0.1761, 0.4752, 0.5968], ["O", 0.0802, 0.112, 0.5416], ["O", 0.7035, 0.9229, 0.7458], ["Ga", 0.3344, 0.4088, 0.745], ["Ga", 0.7388, 0.0082, 0.4851], ["Ga", 0.7773, 0.1001, 0.5817], ["N", 0.3293, 0.467, 0.6127], ["N", 0.2485, 0.8546, 0.5523], ["Ga", 0.6289, 0.7402, 0.5164], ["O", 0.9673, 0.8231, 0.9639], ["N", 0.8589, 0.3715, 0.9658], ["Y", 0.6437, 0.5414, 0.7655], ["N", 0.0723, 0.479, 0.9204], ["O", 0.4203, 0.2945, 0.8612], ["N", 0.8871, 0.9577, 0.5739], ["Ga", 0.5894, 0.7215, 0.6929], ["O", 0.7028, 0.4245, 0.7175], ["Y", 0.219, 0.3023, 0.8327], ["Ga", 0.9272, 0.8634, 0.6248], ["Y", 0.8662, 0.7771, 0.722], ["N", 0.8365, 0.6344, 0.9242], ["O", 0.5953, 0.0682, 0.47], ["O", 0.2217, 0.2691, 0.8984], ["Ga", 0.9611, 0.7372, 0.9098], ["Ga", 0.2011, 0.1087, 0.9248], ["N", 0.8904, 0.097, 0.7436], ["Y", 0.838, 0.5222, 0.5001], ["O", 0.5065, 0.03, 0.703], ["Y", 0.8364, 0.2866, 0.7118], ["O", 0.9555, 0.6221, 0.6984], ["Y", 0.2169, 0.8091, 0.6186], ["Ga", 0.8374, 0.8254, 0.5404], ["O", 0.1342, 0.1253, 0.4543], ["O", 0.4849, 0.7591, 0.5366], ["N", 0.4431, 0.1977, 0.6406], ["Ga", 0.9764, 0.6401, 0.5752], ["O", 0.6476, 0.2283, 0.5805], ["Ga", 0.3865, 0.8826, 0.5242], ["O", 0.1926, 0.3709, 0.773], ["Y", 0.3649, 0.5872, 0.6601], ["N", 0.4118, 0.3404, 0.9639], ["N", 0.8957, 0.0584, 0.4793], ["O", 0.6253, 0.4312, 0.8239], ["O", 0.4117, 0.8625, 0.9842], ["O", 0.8729, 0.3623, 0.4546], ["O", 0.5802, 0.3709, 0.6331], ["Y", 0.2264, 0.0575, 0.5038], ["O", 0.1377, 0.7279, 0.9112], ["O", 0.7307, 0.1103, 0.5282], ["O", 0.6864, 0.1873, 0.8713], ["O", 0.3713, 0.8539, 0.898], ["Y", 0.9605, 0.8839, 0.8305], ["O", 0.9028, 0.7768, 0.7827], ["O", 0.8194, 0.4031, 0.8824], ["Ga", 0.4996, 0.5588, 0.932], ["O", 0.2198, 0.457, 0.5409], ["O", 0.8346, 0.4089, 0.6498], ["O", 0.4396, 0.5051, 0.5072], ["O", 0.086, 0.922, 0.4928], ["O", 0.5158, 0.6019, 0.8779], ["Ga", 0.9424, 0.5383, 0.6534], ["O", 0.7048, 0.6856, 0.7282], ["Ga", 0.0968, 0.3274, 0.9251], ["Ga", 0.0324, 0.4159, 0.7661], ["O", 0.9073, 0.3189, 0.7797], ["Y", 0.4462, 0.4743, 0.8387], ["Y", 0.3411, 0.6278, 0.5514], ["O", 0.6676, 0.1663, 0.7903], ["O", 0.539, 0.7137, 0.7959], ["O", 0.2323, 0.7086, 0.6724], ["O", 0.0222, 0.5014, 0.4799], ["Ga", 0.1736, 0.5222, 0.4902], ["Y", 0.723, 0.2738, 0.9275], ["Y", 0.5273, 0.1191, 0.8319], ["Y", 0.7111, 0.5641, 0.8702], ["N", 0.4689, 0.7903, 0.7245], ["O", 0.5154, 0.9453, 0.8049], ["N", 0.2497, 0.715, 0.7734], ["Ga", 0.4046, 0.6752, 0.7637], ["N", 0.2222, 0.6744, 0.4944], ["Y", 0.6918, 0.9908, 0.6819], ["O", 0.7883, 0.5675, 0.8098], ["Ga", 0.3962, 0.919, 0.7018], ["Y", 0.7408, 0.9894, 0.887], ["N", 0.9685, 0.7361, 0.5311], ["N", 0.0491, 0.5652, 0.7822], ["Ga", 0.6473, 0.4735, 0.6687], ["Ga", 0.6034, 0.1956, 0.6311], ["O", 0.2616, 0.4048, 0.4686], ["Ga", 0.7025, 0.7437, 0.9348], ["Ga", 0.4872, 0.1882, 0.699], ["Ga", 0.2187, 0.8674, 0.9085], ["O", 0.91, 0.8919, 0.8944], ["Y", 0.1299, 0.6398, 0.7186], ["O", 0.819, 0.09, 0.9376], ["O", 0.3602, 0.9373, 0.6455], ["Ga", 0.5705, 0.8545, 0.7659], ["O", 0.3009, 0.1292, 0.8088], ["Y", 0.5115, 0.8576, 0.6016], ["N", 0.7377, 0.8488, 0.4942], ["N", 0.3659, 0.2507, 0.7286], ["O", 0.688, 0.5587, 0.623], ["Y", 0.5095, 0.8097, 0.8554], ["Y", 0.9883, 0.0013, 0.9396], ["O", 0.0699, 0.9278, 0.6332], ["Ga", 0.7353, 0.705, 0.6195], ["O", 0.9589, 0.1921, 0.6635], ["Y", 0.7631, 0.307, 0.8274], ["O", 0.1395, 0.6343, 0.5879], ["N", 0.4316, 0.514, 0.7708], ["O", 0.4365, 0.304, 0.5571], ["N", 0.0654, 0.1925, 0.9508], ["O", 0.3333, 0.5541, 0.9355], ["Ga", 0.9258, 0.6368, 0.8073], ["Ga", 0.9969, 0.1718, 0.7774], ["Ga", 0.3232, 0.0954, 0.639], ["O", 0.2519, 0.4805, 0.7033], ["Ga", 0.1972, 0.5736, 0.9011], ["N", 0.6575, 0.6199, 0.4793], ["O", 0.3908, 0.7172, 0.6098], ["Ga", 0.3781, 0.2741, 0.915], ["O", 0.6544, 0.191, 0.6853], ["Y", 0.7344, 0.4008, 0.5857], ["Y", 0.8772, 0.2394, 0.5138], ["N", 0.0691, 0.1872, 0.8255], ["N", 0.1815, 0.1487, 0.6452], ["O", 0.3465, 0.2066, 0.4961], ["O", 0.9793, 0.7051, 0.8537], ["O", 0.1241, 0.1586, 0.736], ["O", 0.005, 0.3805, 0.7137], ["N", 0.6412, 0.8086, 0.65], ["Ga", 0.9786, 0.9976, 0.524], ["Ga", 0.9096, 0.4809, 0.9257], ["N", 0.9003, 0.7005, 0.6221], ["O", 0.2788, 0.9757, 0.7341], ["O", 0.8846, 0.5151, 0.5625], ["N", 0.1445, 0.0005, 0.8854], ["O", 0.6264, 0.4514, 0.9292], ["Ga", 0.1239, 0.7837, 0.5204], ["Ga", 0.9456, 0.3134, 0.6259], ["Y", 0.0443, 0.0994, 0.6042], ["Ga", 0.7675, 0.0475, 0.7766], ["Y", 0.4769, 0.9763, 0.9369], ["Ga", 0.3462, 0.3657, 0.5159], ["O", 0.809, 0.99, 0.8256], ["O", 0.7534, 0.3731, 0.5217], ["O", 0.6721, 0.9001, 0.9467], ["O", 0.5551, 0.9905, 0.8789], ["Ga", 0.4263, 0.343, 0.6106], ["O", 0.0691, 0.8435, 0.7235], ["Y", 0.0309, 0.0246, 0.6985], ["N", 0.8876, 0.2294, 0.5826], ["Ga", 0.2755, 0.134, 0.7535], ["Y", 0.5353, 0.1559, 0.5309], ["O", 0.8704, 0.9215, 0.6737]]}, "definitions": "The barrier for holes is the channel's valence edge less the insulator's, and that for electrons is the insulator's conduction edge less the channel's. By our own rule, the glass's valence edge passes over one filled level for every 20 anions, which in oxides usually puts it 0.2 to 0.7 eV under the highest, and with nitrogen can put it further. Its conduction edge passes over up to as many empty levels that are spread over fewer than ten atoms.", "run_times": ["r²SCAN and HSE06 on the channel's crystal in our DFT code (8 atoms): 279 s on 16 vCPUs (AMD EPYC).", "melt, quench and vibrations of the glass with PET-MAD, 6 runs (115 atoms): 2,278 to 2,410 s each on 4 vCPUs (AMD EPYC).", "r²SCAN relaxation of the glass in our DFT code, 6 runs (115 atoms): 124 to 442 s each on 16 vCPUs (AMD EPYC, Intel Xeon).", "levels of the glass in our DFT code, once with HSE06 and twice with dielectric-dependent PBE0, 6 runs (115 atoms): 286 to 561 s each on 16 vCPUs (AMD EPYC, Intel Xeon).", "melt and quench of the insulator on the channel with PET-MAD, 10 runs (260 atoms): 672 to 1,534 s each on 16 vCPUs (AMD EPYC, Intel Xeon).", "r²SCAN relaxation of the stack in our DFT code, 10 runs (260 atoms): 292 to 2,366 s each on 16 vCPUs (AMD EPYC, Intel Xeon)."]}